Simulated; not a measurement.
{"formula": "HfCu8In3", "space_group": "R3m", "property": "electric field gradients and quadrupole couplings", "method": {"name": "r²SCAN", "program": "dft", "known_error": "In our tests on 74 crystals, 83 quadrupole couplings of various elements lay typically 10% from the measured ones, and within 25% four times in five, though small ones can be far off."}, "notes": ["The gradients are for atoms at rest. Vzz is the tensor's principal value of largest size. A coupling is the size of eQVzz/h, for the isotope's tabulated quadrupole moment Q (Stone, IAEA, INDC(NDS)-0833, 2021). A site's number counts its element's sites in the structure's order.", "Spin–orbit coupling is left out, which can move the gradients at and beside Hf and In. In our tests it moved some heavy elements' by next to nothing, and Bi's in Bi₂Se₃ by over half.", "At Hf, In1 and In3, a coarser mesh of k-points may change the gradient by up to a quarter, or by 0.04 × 10²¹ V/m² where it is small."], "caution": "Some of these results are doubtful; see the notes after them.", "values": {"sites": {"Hf": {"Vzz_1e21_V_per_m2": -6.45, "asymmetry": 0.0, "isotope": "177Hf", "quadrupole_coupling_size_MHz": 526, "highest_NQR_line_MHz": 113}, "Cu1": {"Vzz_1e21_V_per_m2": -5.95, "asymmetry": 0.0, "Vzz_axis": "along c", "isotope": "63Cu", "quadrupole_coupling_size_MHz": 31.6, "highest_NQR_line_MHz": 15.8}, "Cu2": {"Vzz_1e21_V_per_m2": -5.98, "asymmetry": 0.0, "Vzz_axis": "along c", "isotope": "63Cu", "quadrupole_coupling_size_MHz": 31.8, "highest_NQR_line_MHz": 15.9}, "Cu3": {"Vzz_1e21_V_per_m2": -5.42, "asymmetry": 0.06, "Vzz_axis": "at 33° to its shortest bond (to Cu)", "isotope": "63Cu", "quadrupole_coupling_size_MHz": 28.8, "highest_NQR_line_MHz": 14.4}, "Cu4": {"Vzz_1e21_V_per_m2": -6.08, "asymmetry": 0.06, "Vzz_axis": "at 33° to its shortest bond (to Cu)", "isotope": "63Cu", "quadrupole_coupling_size_MHz": 32.3, "highest_NQR_line_MHz": 16.2}, "In1": {"Vzz_1e21_V_per_m2": 6.68, "asymmetry": 0.0, "isotope": "115In", "quadrupole_coupling_size_MHz": 125, "highest_NQR_line_MHz": 20.8}, "In2": {"Vzz_1e21_V_per_m2": null}, "In3": {"Vzz_1e21_V_per_m2": -7.17, "asymmetry": 0.0, "isotope": "115In", "quadrupole_coupling_size_MHz": 134, "highest_NQR_line_MHz": 22.3}}}, "structure": {"cell": {"a": 4.967, "c": 24.442}, "sites": [["Hf", "3a", 0, 0, 0], ["Cu", "3a", 0, 0, 0.1874], ["Cu", "3a", 0, 0, 0.6872], ["Cu", "9b", 0.1664, 0.8336, 0.2713], ["Cu", "9b", 0.1672, 0.8328, 0.7702], ["In", "3a", 0, 0, 0.3748], ["In", "3a", 0, 0, 0.4995], ["In", "3a", 0, 0, 0.8758]], "relaxed_in": "r²SCAN", "starting_structure": "a calculated one from the Alexandria database"}, "ground_state": {"method": "r²SCAN", "program": "dft", "energy_above_hull_meV_per_atom": 0, "magnetic_order": "none"}, "notes_on_the_results": {"notes": ["In 10²¹ V/m², Vzz comes out as +0.23 (asymmetry 0.00) at In2. That isn't given as a value, since it changes much with the k-points.", "By Löwdin's projections, Cu1's d orbitals hold 9.79 electrons, and dxy + dx²−y² − (dxz + dyz)/2 − dz² is −0.01, with z along the axis of Vzz; Cu2's d orbitals hold 9.71 electrons, and dxy + dx²−y² − (dxz + dyz)/2 − dz² is −0.03, with z along the axis of Vzz; Cu4's d orbitals hold 9.75 electrons, and dxy + dx²−y² − (dxz + dyz)/2 − dz² is −0.01, with z along the axis of Vzz. These counts move charge from anions to cations, so they compare only between sites with like neighbours, and to about 0.03 electron. A positive imbalance makes Vzz more positive, but uneven p orbitals, which aren't counted, often outweigh it."]}, "run_times": {"this_property": ["r²SCAN single point with electric field gradients (12 atoms, 1,323 k-points): 39 s on 16 vCPUs (AMD EPYC).", "r²SCAN single point with electric field gradients (12 atoms, 500 k-points): 51 s on 4 vCPUs (AMD EPYC).", "r²SCAN single point (12 atoms, 500 k-points): 64 s on 4 vCPUs (AMD EPYC).", "Together these used 18 vCPU-minutes."]}}